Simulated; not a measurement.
{"formula": "BaSr3Sb2O", "space_group": "I4mm", "property": "piezoelectric response", "method": {"name": "r²SCAN+rVV10, from the Berry phases and stresses of strained cells, the Born charges and the vibrations at Γ, at 0 K, with the response to a field in r²SCAN", "program": "dft", "known_error": "In our tests of r²SCAN on three crystals like wurtzite, d₃₃ was 2 to 20% from the measured one, and a soft crystal's coefficients, or those whose electrons' and atoms' parts largely cancel, can be much further off."}, "notes": ["The coefficients are the independent ones of one domain, in Voigt's notation, with x along a and y in the plane of a and b. e is for a held strain, and d for a free crystal. Both change sign in the inverted crystal.", "The values leave out spin–orbit coupling.", "The remaining notes are on the crystal's structure and ground state.", "Without spin–orbit coupling, a narrow gap in r²SCAN+rVV10 of a compound of Sb, Te, Hg or Tl can be too wide as well as too narrow.", "With spin–orbit coupling a gap in r²SCAN+rVV10 is usually too narrow, so it needn't be nearer the real one than the gap without."], "structure": {"cell": {"a": 5, "c": 17.686}, "sites": [["Ba", "2a", 0, 0, 0], ["Sr", "2a", 0, 0, 0.3366], ["Sr", "4b", 0, 0.5, 0.1767], ["Sb", "2a", 0, 0, 0.5397], ["Sb", "2a", 0, 0, 0.8085], ["O", "2a", 0, 0, 0.1905]], "relaxed_in": "r²SCAN+rVV10", "starting_structure": "a calculated one, made by putting other elements into a structure from the Materials Project or the Crystallography Open Database and relaxing it with the learned potential PET-OMat"}, "values": {"largest_longitudinal_e_C_per_m2": 1.0, "largest_longitudinal_d_pC_per_N": 19.2, "largest_shear_d_pC_per_N": 19.7, "size_of_hydrostatic_d_pC_per_N": 9.0, "largest_longitudinal_g_mV_m_per_N": 116, "largest_thickness_coupling_k2_percent": 9.7, "largest_shear_thickness_coupling_k2_percent": 5.9, "largest_clamped_film_e31f_C_per_m2": 0.49, "largest_harvesting_figure_GPa": 1.5, "e_C_per_m2": {"e15": 0.12, "e31": 0.13, "e33": -1.0}, "d_pC_per_N": {"d15": 5.2, "d31": 5.1, "d33": -19.2}, "elastic_constants_GPa": {"C11": 88.3, "C12": 25.1, "C13": 23.2, "C33": 64.2, "C44": 23.2, "C66": 38.7}}, "ground_state": {"method": "r²SCAN+rVV10", "program": "dft", "energy_above_hull_meV_per_atom": 0, "magnetic_order": "none"}, "notes_on_the_results": {"notes": ["The longitudinal e is largest in size along c, at −1.00 C/m². Of that, +0.07 comes from the electrons with the atoms held, and −1.07 from the atoms' shifts.", "A plate's most nearly longitudinal thickness vibration has a coupling k² of up to 9.7%, with the plate's normal along c. Along it, the static permittivity with the cell held is 16.3, and the stiffness against stretching is 64 GPa. A shear thickness vibration's k² is up to 5.9%, with the normal along (x, y, z) = (0.55, 0.00, 0.83). Its motion is along (x, y, z) = (0.80, 0.00, −0.61), with an e of 0.49 C/m² in size and a stiffness at zero field of 25.6 GPa. The static permittivity along that normal is 16.7.", "In a film that its substrate holds in the plane, the transverse coefficient e₃₁,f, which is the charge on its faces for a stretch in the plane, is up to 0.49 C/m² in size, with the film's normal along c. With that normal, e₃₁,f is +0.49 C/m² for any stretch in the plane. Of the +0.49, −0.05 comes from the electrons with the atoms held, and +0.54 from the atoms' shifts, to which the vibration at 87 cm⁻¹ (68% Ba, 13% Sb and 10% Sr, by kinetic energy) gives +0.29. The harvesting figure e₃₁,f²/ε is up to 1.5 GPa, with the normal along c, where the film's relative permittivity is 18.1.", "In size, the largest longitudinal d is 19.2 pC/N, along c. The largest voltage coefficient g of a plate with electrodes on its faces, which is d over the free crystal's permittivity, both along its normal, is 116 mV m/N, along c. The largest shear coefficient of any cut is 19.7 pC/N in size, with the field along any direction 33° from c, and the shear in a plane that contains the field. The hydrostatic coefficient, which is the polarisation that an equal pressure on all sides gives, is 9.0 pC/N in size. For a field along the polar axis, in whichever sense gives the larger result, the least of the three principal strain coefficients is −5.1 pC/N."]}, "run_times": {"this_property": ["r²SCAN+rVV10 finite-difference Γ-point phonons with their ground state (7 atoms, 100 k-points): 40 s on 16 vCPUs (AMD EPYC).", "r²SCAN DFPT permittivity and Born charges with their ground state (7 atoms, 100 k-points, further k-points of its own for the field's response): 35 s on 16 vCPUs (AMD EPYC).", "r²SCAN+rVV10 single point with Berry-phase polarisation, 3 runs (7 atoms, 7×7×7 k-mesh): 21 to 27 s each on 4 vCPUs (AMD EPYC), summing to 72 s.", "r²SCAN+rVV10 single point with Berry-phase polarisation, 2 runs (7 atoms, 7×7×7 k-mesh): 14 to 19 s each on 16 vCPUs (AMD EPYC).", "Together these used 34 vCPU-minutes."]}}